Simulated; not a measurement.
{"formula": "C10H18Cu2N4O10", "space_group": "P-1", "property": "surface energy and band edges", "of": {"face": "(1 0 0)", "termination": "H (out of CuH2C), with H (out of HO2) at 0.41 Å, N (out of NH) at 0.77 Å, H (out of NH) at 1.23 Å, 2 O (out of HO2) at 1.54 Å, CuHC (out of CuH2C) at 2.04 Å and H at 2.22 Å beneath it as cut"}, "method": {"name": "r²SCAN+rVV10 on a slab, with HSE06 for the band edges that are marked so", "program": "dft", "known_error": "Magnets with a gap are untested, and on ten faces of other crystals ionisation energies were on average 0.8 eV too low in r²SCAN and 0.4 eV off in HSE06, and up to 1.7 and 1.1 too low."}, "notes": ["The slab was started in the crystal's magnetic order, and no other was tried at the face.", "The band edges are the crystal's own, and leave out the face's states in the gap.", "Layers, chains or molecules can stay where the learned potential left them, with forces under the limit, so the outer atoms' moves are unsure.", "The moments are sizes, for each element's outermost atoms, however deep those lie. Each is within a sphere whose radius is about 0.4 of its atom's shortest bond, so a change in that bond at the face changes the value by that alone.", "The cut isn't flat, but goes round some atoms.", "The cut breaks 3.6 Cu–O (1.99 Å) bonds per nm², besides 7.1 H···O (1.88 to 2.16 Å) hydrogen bonds, for the two new faces together.", "The slab's atoms weren't shaken in DFT, so any distortion that orders the orbitals at the face may have been missed. In our tests with a U on six faces whose ions have a choice of orbitals, shaking lowered two surface energies, by 12 and 23%.", "The slab is bare and stoichiometric. A learned potential (PET-OMat) chose its cut and starting positions, from which r²SCAN+rVV10 relaxed it, with its middle held. A reconstruction may have been missed.", "The remaining notes are on the crystal's structure and ground state.", "r²SCAN binds monovalent Cu in oxides too weakly against divalent Cu and the metal, by about 0.1 eV for each Cu atom in our test against measurement. So it makes Cu₂O unstable against CuO and Cu, though the real one is stable.", "Without a U, the gap in r²SCAN+rVV10 of a compound with moments on an open d shell can be several times too narrow.", "r²SCAN+rVV10 can choose the wrong magnetic order, or give one to a crystal that really has none."], "caution": "The crystal's structure or ground state is in some doubt; see the notes after the results.", "structure": {"cell": {"a": 7.155, "b": 7.398, "c": 7.615, "alpha": 89.85, "beta": 77.56, "gamma": 81.79}, "sites": [["N", "2i", 0.0285, 0.2723, 0.1826], ["N", "2i", 0.382, 0.6568, 0.8007], ["H", "2i", -0.0376, 0.2915, 0.3154], ["H", "2i", 0.082, 0.3891, 0.1419], ["H", "2i", 0.1406, 0.1674, 0.1645], ["H", "2i", 0.1512, 0.6153, 0.3798], ["H", "2i", 0.1807, 0.0276, 0.4223], ["H", "2i", 0.1982, 0.4809, 0.5256], ["H", "2i", 0.3861, 0.6733, 0.6671], ["H", "2i", 0.385, 0.5199, 0.8235], ["H", "2i", 0.5043, 0.6901, 0.8322], ["Cu", "2i", 0.1545, 0.7974, 0.9605], ["C", "2i", 0.1571, 0.1885, 0.7374], ["C", "2i", 0.3214, 0.0183, 0.4559], ["C", "2i", 0.339, 0.0963, 0.6163], ["C", "2i", 0.4545, 0.8364, 0.1676], ["C", "2i", 0.4804, 0.9223, 0.3379], ["O", "2i", 0.0811, 0.3429, 0.7016], ["O", "2i", 0.0829, 0.0923, 0.8643], ["O", "2i", 0.241, 0.586, 0.4586], ["O", "2i", 0.2918, 0.8916, 0.1273], ["O", "2i", 0.4135, 0.278, 0.9185]], "relaxed_in": "r²SCAN+rVV10", "starting_structure": "a measured one from the Crystallography Open Database", "slab": {"atoms": 132, "thickness_A": 20.7, "surface_cell": {"a": 7.62, "b": 7.4, "gamma": 90.1}}}, "values": {"surface_energy_J_per_m2": 0.34, "ionisation_energy_eV": 5.23, "electron_affinity_eV": 3.48, "ionisation_energy_hse06_eV": 6.42, "electron_affinity_hse06_eV": 2.53, "gap_at_face_eV": 1.41, "empty_surface_states_below_conduction_bottom_eV": 0.34, "tensile_surface_stress_averaged_over_directions_N_per_m": 0.5, "outer_atoms_move_out_from_slab_middle_A": {"H": -0.26}, "moment_within_spheres_of_topmost_atoms_μB": {"Cu": 0.64}, "their_moment_within_spheres_in_the_crystal_μB": {"Cu": 0.66}}, "ground_state": {"method": "r²SCAN+rVV10", "program": "dft", "energy_above_hull_meV_per_atom": 117, "magnetic_order": "ferromagnetic", "kind_of_order_is_decided_in_this_method": false}, "notes_on_the_results": {"notes": ["The remaining notes are on the crystal's structure and ground state.", "The magnetic order is undecided, since the lowest states are too close to rank with confidence.", "The gap depends on the order: in r²SCAN+rVV10 and on the same k-points, another state, with opposed spins and no net moment, has a gap that is 0.09 eV wider."]}, "run_times": {"this_property": ["The learned potential PET-OMat, first guess at the structure, which DFT may not use (44 atoms): 26 s on 4 vCPUs (AMD EPYC).", "The learned potential PET-OMat, screening and relaxations of candidate slabs, 4 runs: from 4.8 min (at most 96 atoms, 1 face) to 24 min (at most 200 atoms, 9 faces) on 16 vCPUs, summing to 44 min.", "r²SCAN+rVV10 relaxation in a fixed cell, 10 runs (spin-polarised, cell with vacuum): from 76 s (88 atoms, 9 k-points, 10 steps) to 3.5 min (176 atoms, 6 k-points, 13 steps) on 16 vCPUs (AMD EPYC), summing to 22 min.", "r²SCAN+rVV10 single point, 18 runs (spin-polarised): from 10 s (44 atoms, 36 k-points) to 83 s (176 atoms, 6 k-points, cell with vacuum) on 16 vCPUs (AMD EPYC), summing to 12 min.", "r²SCAN+rVV10 single point with band energies, 6 runs (spin-polarised): from 14 s (44 atoms, 3×3×3 k-mesh, bands at 1 k-point) to 3.1 min (176 atoms, 6 k-points, bands at 17 k-points, cell with vacuum) on 16 vCPUs (AMD EPYC), summing to 12 min.", "HSE06 single point with band energies (44 atoms, 3×3×3 k-mesh, bands at 3 k-points, spin-polarised): 56 s on 16 vCPUs (AMD EPYC).", "HSE06 single point, 5 runs (4 k-points, spin-polarised, cell with vacuum): from 1.7 min (88 atoms) to 4.3 min (132 atoms) on 16 vCPUs (AMD EPYC), summing to 14 min.", "Together these used 28 vCPU-hours.", "These runs were for 5 cuts of its faces together."]}}